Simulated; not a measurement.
{"formula": "Y4GeO8", "space_group": "Pnma", "property": "point defect", "of": {"defect": "Mg on Y's site", "site": ["Y", "8d", 0.0975, 0.0067, 0.531]}, "method": {"name": "HSE06 supercell at one k-point, with the atoms held where r²SCAN left them after a search in PBEsol, and corrected for its size", "program": "VASP 6.6.1, with our DFT code for the band gap and the permittivities, and pydefect 0.10.1 for the correction"}, "notes": ["This Mg has no valence electron left to give once the defect's charge is −1, so at +1 the further holes are on the host's atoms. Only the nearest neighbours are listed, so longer bonds may be left out.", "The remaining notes are on the crystal's structure and ground state.", "The gap in r²SCAN is typically 20 to 30% too narrow, by our tests."], "caution": "Some of these results are doubtful; see the notes after them.", "values": {"host_band_gap_eV": 5.0, "stable_charges": [2, 1, -1], "transition_levels": [{"charges": "+2/+1", "above_valence_band_eV": 0.9, "below_conduction_band_eV": 4.11}, {"charges": "+1/-1", "above_valence_band_eV": 1.38, "below_conduction_band_eV": 3.62}]}, "structure": {"cell": {"a": 18.201, "b": 7.098, "c": 5.438}, "sites": [["Y", "4c", 0.0202, 0.25, 0.0251], ["Y", "4c", 0.2157, 0.25, 0.0289], ["Y", "8d", 0.0975, 0.0067, 0.531], ["Ge", "4c", 0.3205, 0.25, 0.491], ["O", "4c", 0.1215, 0.25, 0.2767], ["O", "4c", 0.1214, 0.25, 0.7764], ["O", "4c", 0.3356, 0.25, 0.8132], ["O", "4c", 0.4016, 0.25, 0.3114], ["O", "8d", 0.0095, 0.5258, 0.2575], ["O", "8d", 0.2261, 0.5557, 0.8645]], "relaxed_in": "r²SCAN", "starting_structure": "a guess, made by putting other elements into another crystal's structure, and relaxing or resizing it with learned potentials"}, "ground_state": {"method": "r²SCAN", "program": "our DFT code", "energy_above_hull_meV_per_atom": 0, "magnetic_order": "none"}, "notes_on_the_results": {"notes": ["Charges from +3 to −1 were calculated, in a supercell of 104 atoms whose images lie 8.9 Å apart. There, at one mean-value k-point, away from Γ, VASP relaxed 19 defect structures with PBEsol, and then, with r²SCAN, the best at each charge that the defect held. A relaxation stops, often at its first step in the second functional, once it is predicted to gain under 4 meV more in the first or 8 meV in the second, and that gain is counted. One that runs out of steps may have up to 50 meV left. The size correction (after Kumagai and Oba) uses a static permittivity of 11.3 to 15.3 by axis. Of three sites it is on the one that is lowest at a charge of −1, by 0.19 and 0.59 eV in PBEsol. Its other charges were started only there, and on another site its levels may differ.", "VASP then ran HSE06 on four of the defect's structures and on the perfect cell, with the atoms held. Those are the states that were stable in r²SCAN or might become so, and the hybrid hasn't tested any other charge. The valence-band top is the perfect cell's highest level, moved by r²SCAN's step from its k-point to the true top, and the gap of 5.0 eV is HSE06's by our DFT code.", "As the Fermi level rises through the gap, the defect's charge goes from +2 to +1, then −1. (+2/+1) lies 0.90 eV above the valence-band top and 4.11 eV below the conduction-band bottom. (+1/−1) lies 1.38 eV above the valence-band top and 3.62 eV below the conduction-band bottom. It takes more than one electron at once (negative U), and there the charge 0 lies 0.42 eV higher.", "Counting from the valence-band top, the study from r²SCAN's energies, in the same gap, has (+2/+1) at 0.84 eV; (+1/−1) at 1.29 eV.", "At a charge of −1, it has 5 O at 2.03 to 2.20 Å, where Y had 6 O at 2.20 to 2.49 Å (of which 1 O is now 2.92 Å away), and lies 0.4 Å off the site. At a charge of +1, it has 5 O at 2.02 to 2.29 Å, where Y had 6 O at 2.20 to 2.49 Å (of which 1 O is now 2.76 Å away), and lies 0.3 Å off the site, and one O atom has moved 1.3 Å off its site, and two O have formed a bond of 1.52 Å. At a charge of +2, with one unpaired electron and 92% of the atoms' spin on two O, it has 5 O at 2.00 to 2.23 Å, where Y had 6 O at 2.20 to 2.49 Å (of which 1 O is now 2.94 Å away), and lies 0.6 Å off the site, and one O atom has moved 1.2 Å off its site, and two O have formed a bond of 1.36 Å.", "At a charge of +2, HSE06 leaves a force of 1.5 eV/Å, net of any in the perfect cell, on an atom, so that state might gain up to some tenths of an eV by relaxing.", "In the study in r²SCAN, the last hole at a charge of +2 is bound hardly more deeply, if at all, than one that traps itself in the perfect crystal, which gains 0.85 eV with its self-interaction avoided. So it may belong or pass to the host, and that charge may not be stable. HSE06 often makes so wide a gap too narrow, by a few tenths of an eV or, in the widest, by over 2 eV, so levels may lie further from one edge or both than is given, and one just inside the true gap may be missed."], "on_the_method": {"known_error": "Only two deep acceptors' levels were checked, which were 0.06 and 0.13 eV deeper than measured."}}, "run_times": {"this_property": ["Our DFT code, r²SCAN single point (52 atoms, 16 k-points): 28 s on 4 vCPUs (Intel Xeon).", "Our DFT code, HSE06 single point with band energies (52 atoms, 12 k-points, bands at 1 k-point): 2.0 min on 32 vCPUs (AMD EPYC).", "Our DFT code, r²SCAN single point with band energies (52 atoms, 24 k-points, bands at 4 k-points): 14 s on 16 vCPUs (AMD EPYC).", "Our DFT code, r²SCAN DFPT Γ-point phonons, permittivity and Born charges with their ground state (52 atoms, 16 k-points, further k-points of its own for the field's response): 5.3 min on 16 vCPUs (Intel Xeon).", "pydefect, finite-size charge corrections, 23 runs: 2 to 4 s each on 4 vCPUs, summing to 65 s.", "Its runs, timed or not, include those on the perfect crystal, and the semilocal search for the defect's structures."]}}